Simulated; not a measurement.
{"conductor": "RuAl (CsCl type)", "boundary": "Σ3 (112)[1-10] symmetric tilt boundary", "disorientation_deg": 60.0, "guest": "N as an interstitial", "series": ["The resistance that guests add to the Σ3 (112)[1-10] symmetric tilt boundary of RuAl (CsCl type)", "The resistance that N adds to conductors' grain boundaries"], "method": "Landauer transmission at zero bias between two semi-infinite perfect crystals, from plane-wave PAW DFT in our DFT code, in r²SCAN, PBEsol and LAK (the meta-GGA of Lebeda, Aschebrock and Kümmel), all on one structure. The junction's potential comes from a slab of 79 atoms, with about 15 Å or more of each crystal, k-points that span 38 Å or more, a Gaussian smearing of 0.1 eV and no search for lower electronic states. The program then solved that slab again with Fermi–Dirac occupations at 300 K, on k-points that it chose for an error of 1% in the resistance (544 inequivalent ones in r²SCAN, where the table of runs counts the first run's). Each crystal's potential comes from a bulk run of its own. The plane waves fade out smoothly around 510 eV in r²SCAN, 480 eV in PBEsol and 570 eV in LAK. The conductance per area, G, is averaged over the electrons' energies at 300 K, with the atoms at rest, and is summed over 719 inequivalent k-points in r²SCAN, which the program refined. With G₁ and G₂ the perfect crystals' ballistic conductances, the specific resistance is 1/G − (1/G₁ + 1/G₂)/2, a formula that takes the arriving electrons' directions to be randomised. 1 fΩ m² is 10⁻¹⁵ Ω m². Those sizes and methods are of the cell with 4.59 guests per nm². The clean boundary has the same cutoffs, in its own repeat.", "structure_found_by": "The clean boundary is flat, ordered and at 0 K. 1,492 trials on interatomic potentials, ranked by the learned potential PET-MAD, proposed its forms, at the crystal's own composition. r²SCAN relaxed the best in a periodic bicrystal, whose boundaries are about 14 Å apart, and this is the lowest that ended soundly, or the simplest that ties with it. It was then set between two perfect crystals at r²SCAN's lattice, which were held at the offset of that bicrystal's grains, and r²SCAN relaxed the 18 Å between them again, in a slab with about 7 Å or more of each. At 1.15 guests per nm², a learned potential proposed the guest's sites, r²SCAN relaxed 6 of them, and the lowest sound one was taken. Each denser cell starts from that site in a smaller repeat, with no new search, so it needn't be the lowest form at its coverage, and whether it would form wasn't calculated. Every cell was relaxed as a bicrystal with guests at one of its two boundaries, whose grains could part and slide, and then between perfect crystals as the clean one was. The guests are an ordered array, and not a random one. The dilute guest had no moment over 0.1 μB, so no cell has spin.", "tests": "On 15 ordered grain boundaries in 11 conductors, 25 Å of each crystal in the slab changed the resistance by at most 0.5%. Relaxing a region about 10 Å thicker around each of those boundaries changed its resistance by at most 2%. As a second code, SIESTA with TBtrans repeated 200 of our smaller ordered boundaries in PBEsol, on the same structures and by the same formula. Of those, 95 had a guest, and 183 were drawn at random. It gave no result on 2 more. Our DFT code's whole resistance differed from SIESTA's by a median 1.3%, and by at most 20%. In seven null tests, in which the guest was the host's own atom in a shaken supercell, the resistance came within 1.5% of the clean boundary's, and our margin for a real change is twice that. Without the refined run, what the guests add in the main method moved by a median 0.2% of the clean boundary's resistance, and by at most 3%, in 51 cells of 19 cases. A null test at copper's coherent twin was then 3.6% off, so without that run the margin is 7% at a boundary that reflects under a tenth.", "lab_check": "We found no usable measurement of what a known amount of an impurity adds to a boundary's resistance. On elemental metals' clean boundaries this method missed its lab check, as in earlier studies, since real polycrystals resisted up to several times as much.", "the_dilute_site": {"about": "In r²SCAN, PBEsol and RPBE, on r²SCAN's structures, scaled to each method's lattice, at a fixed length and at 0 K. A negative energy favours the boundary over the guest's lowest such site in the bulk. In 20 tests, twice the area moved such an energy by about 0.04 eV on average (3 to 6% of the mean size), and by 0.2 eV at most. The lab check above isn't of these energies.", "sort": "an added atom", "distance_from_the_boundary's_plane_A": 0.0, "segregation_energy_eV": {"r²SCAN": -1.01, "PBEsol": -1.06, "RPBE": -0.96}}, "by_coverage": [{"guests_per_nm2": 1.15, "guests'_spacing_along_their_rows_and_between_those_A": [9.9, 8.8], "results": {"r²SCAN": {"specific_resistance_fOhm_m2": 0.755, "conductance_per_fOhm_m2": 0.672, "perfect_crystal's_ballistic_conductance_per_fOhm_m2": 1.36, "percent_of_channels_reflected": 50.7, "program's_estimate_of_the_k_sum's_error_in_the_conductance_percent": 0.8}, "PBEsol": {"specific_resistance_fOhm_m2": 0.717, "conductance_per_fOhm_m2": 0.6896, "perfect_crystal's_ballistic_conductance_per_fOhm_m2": 1.36, "percent_of_channels_reflected": 49.5, "program's_estimate_of_the_k_sum's_error_in_the_conductance_percent": 0.8}, "LAK": {"specific_resistance_fOhm_m2": 0.799, "conductance_per_fOhm_m2": 0.6527, "perfect_crystal's_ballistic_conductance_per_fOhm_m2": 1.36, "percent_of_channels_reflected": 52.1, "program's_estimate_of_the_k_sum's_error_in_the_conductance_percent": 0.7}}, "clean_boundary's_specific_resistance_fOhm_m2": {"r²SCAN": 0.655, "PBEsol": 0.622, "LAK": 0.698}, "added_resistance_fOhm_m2": {"r²SCAN": 0.1, "PBEsol": 0.096, "LAK": 0.101}, "added_as_percent_of_the_clean": {"r²SCAN": 15, "PBEsol": 15, "LAK": 14}, "agreement": "All 3 methods with a value have it raise the resistance, by 14% to 15%.", "in_r²SCAN": {"guest's_neighbours_within_1.25_times_its_shortest_bonds_A": {"Al": [1.96, 1.96], "Ru": [1.99, 1.99, 2.07, 2.07]}, "widening_over_the_clean_boundary_A": 0.06, "grains'_slide_from_the_start_A": 0.0, "largest_change_in_a_distance_under_3.5_A_from_the_start_A": 0.01, "guest's_Bader_charge_e": -1.64}}, {"guests_per_nm2": 2.29, "guests'_spacing_along_their_rows_and_between_those_A": [6.7, 6.5], "results": {"r²SCAN": {"specific_resistance_fOhm_m2": 0.943, "conductance_per_fOhm_m2": 0.5973, "perfect_crystal's_ballistic_conductance_per_fOhm_m2": 1.37, "percent_of_channels_reflected": 56.3, "program's_estimate_of_the_k_sum's_error_in_the_conductance_percent": 0.6}, "PBEsol": {"specific_resistance_fOhm_m2": 0.902, "conductance_per_fOhm_m2": 0.6119, "perfect_crystal's_ballistic_conductance_per_fOhm_m2": 1.37, "percent_of_channels_reflected": 55.2, "program's_estimate_of_the_k_sum's_error_in_the_conductance_percent": 0.7}, "LAK": {"specific_resistance_fOhm_m2": 0.993, "conductance_per_fOhm_m2": 0.5796, "perfect_crystal's_ballistic_conductance_per_fOhm_m2": 1.36, "percent_of_channels_reflected": 57.5, "program's_estimate_of_the_k_sum's_error_in_the_conductance_percent": 0.6}}, "clean_boundary's_specific_resistance_fOhm_m2": {"r²SCAN": 0.655, "PBEsol": 0.622, "LAK": 0.698}, "added_resistance_fOhm_m2": {"r²SCAN": 0.288, "PBEsol": 0.281, "LAK": 0.295}, "added_as_percent_of_the_clean": {"r²SCAN": 44, "PBEsol": 45, "LAK": 42}, "agreement": "All 3 methods with a value have it raise the resistance, by 42% to 45%.", "in_r²SCAN": {"guest's_neighbours_within_1.25_times_its_shortest_bonds_A": {"Al": [1.97, 1.97], "Ru": [1.99, 1.99, 2.07, 2.07]}, "widening_over_the_clean_boundary_A": 0.12, "grains'_slide_from_the_start_A": 0.0, "largest_change_in_a_distance_under_3.5_A_from_the_start_A": 0.1, "guest's_Bader_charge_e": -1.63}}, {"guests_per_nm2": 4.59, "guests'_spacing_along_their_rows_and_between_those_A": [4.2, 5.2], "results": {"r²SCAN": {"specific_resistance_fOhm_m2": 2.06, "conductance_per_fOhm_m2": 0.3581, "perfect_crystal's_ballistic_conductance_per_fOhm_m2": 1.37, "percent_of_channels_reflected": 73.8, "program's_estimate_of_the_k_sum's_error_in_the_conductance_percent": 0.7}, "PBEsol": {"specific_resistance_fOhm_m2": 1.88, "conductance_per_fOhm_m2": 0.3829, "perfect_crystal's_ballistic_conductance_per_fOhm_m2": 1.37, "percent_of_channels_reflected": 72.0, "program's_estimate_of_the_k_sum's_error_in_the_conductance_percent": 0.8}, "LAK": {"specific_resistance_fOhm_m2": 2.29, "conductance_per_fOhm_m2": 0.3311, "perfect_crystal's_ballistic_conductance_per_fOhm_m2": 1.36, "percent_of_channels_reflected": 75.7, "program's_estimate_of_the_k_sum's_error_in_the_conductance_percent": 0.7}}, "clean_boundary's_specific_resistance_fOhm_m2": {"r²SCAN": 0.655, "PBEsol": 0.622, "LAK": 0.698}, "added_resistance_fOhm_m2": {"r²SCAN": 1.41, "PBEsol": 1.26, "LAK": 1.59}, "added_as_percent_of_the_clean": {"r²SCAN": 215, "PBEsol": 203, "LAK": 228}, "agreement": "All 3 methods with a value have it raise the resistance, by 203% to 228%.", "in_r²SCAN": {"guest's_neighbours_within_1.25_times_its_shortest_bonds_A": {"Al": [1.96, 1.96], "Ru": [2.0, 2.0, 2.11, 2.11]}, "widening_over_the_clean_boundary_A": 0.25, "grains'_slide_from_the_start_A": 0.01, "largest_change_in_a_distance_under_3.5_A_from_the_start_A": 0.19, "guest's_Bader_charge_e": -1.67}}], "the_boundary": {"about": "In r²SCAN, for the clean boundary in the periodic bicrystal. A bond joins unlike atoms within 3.23 Å. An atom is disturbed if its neighbours lie, as a root mean square, over a tenth of the shortest bond from their places in either grain.", "lattice_constants_A": [2.983, 2.983, 2.983], "energy_J_m2": 0.633, "excess_volume_A3_per_A2": 0.14, "repeat's_area_A2": 21.8, "the_boundary's_plane_is": "a mirror", "disturbed_atoms_per_nm2": 27.5, "net_bonds_missing_per_nm2": 9.2, "shortest_distances_A": {"bicrystal": {"Al–Al": 2.72, "Al–Ru": 2.53, "Ru–Ru": 2.51}, "bulk": {"Al–Al": 2.98, "Al–Ru": 2.58, "Ru–Ru": 2.98}}}, "structure_at_4.59_guests_per_nm2": {"guest's_place_among_the_atoms_between_counted_from_0": 16, "repeat_in_the_plane_A": [[4.2186, 0.0, 0.0], [0.0, 5.1668, 0.0]], "lower_crystal": {"fills_the_heights_below_A": 4.331, "vectors_A": [[4.2186, 0.0, 0.0], [0.0, 5.1668, 0.0], [-2.1093, 1.7223, 1.2178]], "atoms_A": [["Ru", 3.164, 1.722, 6.157], ["Al", 3.164, 2.583, 8.593]]}, "atoms_between_A": [["Al", 1.055, 2.575, 4.936], ["Ru", 1.055, -0.004, 4.937], ["Al", 3.164, 4.304, 6.158], ["Ru", 3.164, 1.719, 6.164], ["Al", 1.055, 0.843, 7.373], ["Ru", 1.055, 3.423, 7.368], ["Ru", 3.164, -0.007, 8.589], ["Al", 3.164, 2.591, 8.623], ["Al", 1.055, 4.316, 9.783], ["Ru", 1.055, 1.729, 9.808], ["Al", 3.164, 0.897, 10.963], ["Ru", 3.164, 3.484, 11.127], ["Al", 1.055, 2.679, 12.093], ["Ru", 1.055, 0.033, 12.302], ["Ru", 3.164, 1.55, 13.656], ["Al", 3.164, 4.147, 13.656], ["N", 1.055, 1.499, 13.656], ["Ru", 1.055, 0.033, 15.011], ["Al", 1.055, 2.68, 15.22], ["Ru", 3.164, 3.484, 16.186], ["Al", 3.164, 0.897, 16.35], ["Ru", 1.055, 1.729, 17.505], ["Al", 1.055, 4.316, 17.53], ["Al", 3.164, 2.59, 18.69], ["Ru", 3.164, -0.008, 18.724], ["Ru", 1.055, 3.423, 19.945], ["Al", 1.055, 0.843, 19.94], ["Al", 3.164, 4.304, 21.155], ["Ru", 3.164, 1.719, 21.149], ["Al", 1.055, 2.575, 22.377], ["Ru", 1.055, -0.004, 22.376]], "upper_crystal": {"fills_the_heights_above_A": 22.982, "vectors_A": [[-4.2186, 0.0, 0.0], [0.0, -5.1668, 0.0], [2.1093, -1.7223, 1.2178]], "atoms_A": [["Ru", 3.164, 1.722, 21.155], ["Al", 3.164, 0.861, 23.591]]}}, "run_times": ["r²SCAN relaxation between two leads, in our DFT code, 4 runs (54 to 217 atoms): 11 to 18 s each on one H200.", "r²SCAN relaxation of a bicrystal and its third vector, in our DFT code, 4 runs (88 to 177 atoms): 12 to 17 s each on one H200.", "r²SCAN transmission in our DFT code, 4 runs (78 to 313 atoms): 108 to 5,461 s each on one H200.", "PBEsol transmission in our DFT code, 4 runs (78 to 313 atoms): 90 to 4,333 s each on one H200.", "LAK transmission in our DFT code, 4 runs (78 to 313 atoms): 96 to 4,954 s each on one H200.", "r²SCAN relaxation of a bicrystal and its third vector, in our DFT code, 2 runs (44 to 45 atoms): 27 to 77 s each on 16 vCPUs (AMD EPYC, Intel Xeon)."]}